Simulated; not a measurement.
{"material": "amorphous Si₇₀Sr₃₀ oxynitride with 67% N", "nominal_atomic_percent": {"N": 37.53, "O": 18.48, "Si": 30.79, "Sr": 13.2}, "how_its_cells_were_made": "The learned potential PET-MAD-S 1.6 cooled 6 melts of about 100 atoms (starting temperature 3800 to 4300 K) at 84 to 95 K/ps, with its pressure corrected to DFT's, to 45% of their starting temperature, and then to 300 K in a few ps. VASP, in r²SCAN+rVV10 without spin, then relaxed each glass's atoms and volume at 0 K. Springs kept the hot anions from pairing. So fast a quench leaves more disorder than a real glass has, and the composition may really crystallise or unmix.", "cell": "Number 1 of 6. One cell's values scatter about the glass's.", "atoms_in_the_cell": {"N": 38, "O": 18, "Si": 31, "Sr": 13}, "structure": {"method": "A learned potential's quench, last relaxed in r²SCAN+rVV10 by our DFT code.", "cubic_cell_side_angstrom": 11.138, "positions_angstrom": {"N": [[3.22, 11.03, 5.27], [10.69, 4.85, 8.12], [8.73, 6.89, 1.62], [2.94, 4.47, 3.09], [8.29, 3.53, 6.91], [8.19, 8.66, 10.6], [1.13, 1.15, 5.41], [2.17, 5.73, 0.6], [6.92, 6.45, 10.63], [7.15, 2.74, 4.7], [9.36, 6.58, 9.2], [9.51, 9.39, 6.72], [4.53, 2.39, 9.58], [2.64, 0.83, 7.96], [10.38, 9.05, 2.38], [0.75, 6.73, 2.65], [7.98, 10.69, 8.75], [2.31, 1.5, 2.87], [10.64, 9.68, 9.35], [3.37, 5.49, 5.82], [0.4, 7.61, 7.47], [6.16, 8.11, 1.76], [10.72, 5.09, 11.12], [1.91, 3.52, 10.09], [5.37, 5.53, 1.67], [6.71, 9.68, 6.44], [3.64, 3.18, 1.04], [1.22, 9.83, 6.95], [2.9, 8.26, 5.37], [3.57, 2.68, 5.15], [1.76, 9.58, 3.14], [3.51, 7.28, 2.53], [0.09, 8.19, 4.9], [10.84, 2.3, 7.46], [8.52, 7.91, 4.28], [5.45, 6.95, 4.39], [4.4, 5.0, 10.18], [8.95, 3.51, 9.55]], "O": [[8.2, 3.11, 2.14], [9.53, 0.1, 11.09], [5.56, 3.03, 2.69], [7.22, 7.36, 7.99], [9.4, 6.63, 6.34], [2.3, 6.69, 9.16], [5.67, 9.1, 8.93], [4.41, 10.0, 3.27], [6.26, 11.09, 10.84], [0.9, 3.45, 1.52], [3.41, 11.0, 10.33], [8.23, 0.75, 6.19], [1.14, 3.85, 5.37], [5.3, 0.32, 8.35], [9.94, 2.48, 4.89], [6.9, 0.85, 2.63], [4.26, 7.33, 10.84], [4.85, 7.56, 6.96]], "Si": [[8.14, 10.43, 7.01], [10.29, 6.44, 7.71], [2.3, 6.21, 2.29], [9.63, 8.11, 5.53], [10.92, 9.26, 7.77], [6.13, 8.47, 7.43], [7.46, 7.64, 0.79], [9.12, 10.09, 10.01], [6.33, 10.6, 9.33], [5.16, 7.02, 2.71], [9.86, 4.95, 9.72], [2.85, 4.18, 4.91], [3.09, 9.65, 4.19], [0.6, 8.34, 3.23], [2.64, 1.42, 4.54], [1.1, 4.43, 0.12], [4.12, 6.97, 5.49], [3.88, 0.89, 9.1], [4.54, 4.15, 2.15], [7.88, 7.34, 9.5], [2.34, 3.0, 2.17], [9.2, 7.97, 2.78], [0.2, 2.49, 5.85], [7.08, 2.41, 3.09], [5.38, 6.07, 0.03], [2.02, 0.16, 6.56], [1.3, 8.31, 6.06], [9.65, 3.41, 7.93], [3.12, 6.18, 10.41], [3.59, 3.43, 10.46], [8.43, 2.36, 5.69]], "Sr": [[4.74, 0.89, 1.45], [7.96, 1.73, 0.15], [6.51, 4.02, 8.78], [10.87, 7.62, 0.12], [7.38, 5.54, 5.22], [5.39, 1.16, 6.01], [3.66, 9.2, 1.13], [9.97, 4.75, 2.35], [6.67, 9.64, 3.84], [3.17, 8.9, 8.55], [0.01, 0.24, 3.06], [0.56, 1.14, 9.52], [1.99, 4.53, 7.78]]}}, "density": {"method": "The volume that VASP's r²SCAN+rVV10 gave after the learned potential's quench.", "known_error": "It was 4% from the measured density (root mean square) in 45 oxide glasses and dense films.", "g_per_cm3": 3.4}, "thermal_conductivity": {"method": "Calculated by the harmonic theory of Allen and Feldman, in r²SCAN+rVV10 without spin, by our plane-wave PAW DFT code. That relaxed the cell's atoms again at its volume, to 0.003 eV/Å, and found its force constants by perturbation theory, at 500 eV and Γ. They were interpolated to 4×4×4 wavevectors, with the long-ranged forces of the Born charges. A mode's diffusivity sums its couplings to the others by the heat flux, and we gave that sum's delta function a Gaussian's standard deviation of 1.5 meV, which is four spacings of the lower half of the modes. The modes have Bose–Einstein statistics, and the structure is frozen at every temperature. Anharmonicity, the long free paths of sound waves, any electrons' heat and a film's interfaces are left out.", "known_error": "It usually reads low, and it failed its check on films. For about 55 bulk oxide glasses at room temperature, it gave a median 0.8 of the measured value, and 0.65 to 1.1 for eight in ten. About a quarter of those were measured as diffusivities, which we multiplied by our own heat capacities. For 19 oxide and nitride films the median was 0.8 too, but that range was 0.5 to 1.6, and it predicted the changes between one laboratory's films no better than assuming none. In–Zn and In–Ga–Zn oxides read 0.45 to 0.75, and no oxide of Hf or Zr could be checked. Other temperatures are nearly unchecked, and the cold values can be much lower still, as Si₃N₄'s was at 100 K.", "at_300_k_w_per_m_k": 0.738, "along_x_y_and_z_at_300_k_w_per_m_k": [0.733, 0.723, 0.759], "by_temperature_w_per_m_k": {"100 K": 0.335, "150 K": 0.483, "200 K": 0.593, "250 K": 0.676, "300 K": 0.738, "400 K": 0.824, "500 K": 0.876, "600 K": 0.91}}, "dielectric_response": {"method": "Perturbation theory in r²SCAN+rVV10 by our DFT code, on a shifted 2×2×2 mesh, with the ions' part from the harmonic modes at Γ. One soft mode can dominate that part in a cell.", "known_error": "These weren't themselves checked against measurements. In 356 oxide cells both constants were a median 2% above those of a method in VASP, whose static constant erred by about 25% against measured oxides. That one was 1.6 to 1.8 times too high for five of nine films with much La or Zr, and only 0.4 to 0.6 of the four highest measured constants, those of Nb₂O₅, SrTa₂O₆, LaLuO₃ and a bismuth borate.", "electronic_dielectric_constant": 3.51, "static_dielectric_constant": 10.1, "mean_born_charges_e": {"N": -2.35, "O": -2.01, "Si": 3.0, "Sr": 2.49}}, "run_times": ["r²SCAN+rVV10 relaxation, perturbation theory with a field and Allen–Feldman sums in our DFT code (100 atoms): 445 s on 16 vCPUs (AMD EPYC)."]}